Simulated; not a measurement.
{"material": "amorphous Ga₈₇Zn₇Sn₆ oxide", "family": "amorphous oxide semiconductors", "design": {"base": "Ga", "second": "Sn", "second_percent": 6, "third": "Zn", "third_percent": 7, "fourth": null, "fourth_percent": 0}, "nominal_atomic_percent": {"Ga": 34.87, "O": 59.92, "Sn": 2.4, "Zn": 2.81}, "method": "One cell of this glass, which learned potentials quenched from the melt and DFT then relaxed. One cell's values scatter about the glass's. Springs kept the hot anions from pairing. So fast a quench leaves more disorder than a real glass has, and the composition may really crystallise or unmix. VASP then calculated the cells in r²SCAN+rVV10 at one k-point, without spin. A cell counts as relaxed if no force is over 0.15 eV/Å. A learned potential proposes how the ions follow a strain or a field, and directions in which it slides are pinned. That can leave one cell's modulus a fifth too high. The moduli are Voigt's averages, an upper bound. Neighbours are counted within 1.32 times the cation's usual distance to its three nearest anions, and their means are over the cations. The mean bond length averages each kind of bond's median. The formation energy is from the elements' crystals and molecules, whose runs had their own cutoff and k-meshes, with no correction. The electrons' responses are plain r²SCAN's. The spectrum is of independent electrons on a finer mesh, with the empty bands raised by HSE06's shift. Tauc's line is fitted where α is 30,000 to 200,000 per cm, and no gap is given where it ends well below the cells' lowest transitions. The index is at 633 nm, from ε∞ in a finite field, with that spectrum's dispersion.", "check_against_measurements": {"summary": "Against measurements on dense films and bulk glasses of oxides and oxynitrides, this method's mean error, and its root-mean-square error in a change, were: density 1% low and 5% (45 cases); Young's modulus 18% low and 21% (29 cases); index 1% high and 3% (34 cases); dielectric constant κ 3% low and 37% (76 cases); Tauc gap 13% low and 23% (31 cases, and 1 with no value). Over amorphous materials of all sorts, they were 1% high and 2% for 50 bond lengths, and 1% high and 13% for 53 coordination numbers. No formation energy or thermal conductivity was compared.", "properties": {"density": {"bar": "met", "least_change_taken_as_resolved": "12%"}, "Young's modulus": {"bar": "missed, with an error in a change of 21% (23% among films), against a bar of 11% and 64% for predicting no change", "least_change_taken_as_resolved": "26%"}, "refractive index": {"bar": "missed, with an error in a change of 4.1% among films, against a bar of 3.5% and 19% for predicting no change", "least_change_taken_as_resolved": "7%"}, "dielectric constant κ": {"bar": "missed, with an error in a change of 37% (45% among films), against a bar of 15% and 90% for predicting no change", "least_change_taken_as_resolved": "57%"}, "mean bond length": {"bar": "missed, with an error in a change of 2.7% among films, against a bar of 2% and 22% for predicting no change", "least_change_taken_as_resolved": "4%"}, "mean coordination number": {"bar": "missed, with an error in a change of 13% (15% among films), against a bar of 10% and 69% for predicting no change", "least_change_taken_as_resolved": "17%"}}}, "atoms_in_the_cell": {"Ga": 34, "O": 58, "Sn": 2, "Zn": 3}, "density_g_per_cm3": 5.519, "youngs_modulus_gpa": 117.578, "mean_coordination": 4.564, "mean_bond_length_angstrom": 1.911, "formation_energy_ev_per_atom": -1.981, "static_dielectric_constant": 11.953, "refractive_index": 1.932, "bulk_modulus_gpa": 115.323, "shear_modulus_gpa": 44.2, "electronic_dielectric_constant": 3.616, "hse06_gap_between_levels_at_gamma_ev": 3.101, "failures": [], "structure_from_the_learned_potential": {"cubic_cell_side_angstrom": 10.423, "positions_angstrom": {"Ga": [[4.934, 4.928, 4.61], [0.177, 0.164, 1.602], [8.288, 7.018, 3.328], [1.439, 1.231, 9.429], [9.82, 2.268, 4.011], [6.287, 2.56, 6.969], [3.444, 3.631, 8.157], [3.466, 1.631, 5.796], [7.359, 1.532, 0.543], [8.001, 7.643, 8.191], [0.057, 7.209, 6.135], [1.414, 4.957, 4.313], [6.669, 2.694, 3.801], [4.382, 1.518, 10.295], [8.397, 8.471, 0.437], [5.459, 8.979, 0.568], [3.37, 9.13, 6.013], [5.998, 6.842, 6.58], [0.287, 6.503, 1.433], [3.414, 8.946, 9.235], [0.436, 10.394, 6.411], [1.039, 3.447, 1.412], [6.418, 10.263, 6.164], [3.232, 0.233, 2.697], [7.738, 10.273, 3.087], [3.659, 3.221, 2.64], [0.664, 2.928, 6.856], [2.749, 6.489, 7.105], [5.923, 6.025, 1.605], [8.853, 3.347, 8.803], [1.388, 8.222, 3.716], [8.336, 4.258, 1.355], [6.165, 4.841, 9.249], [8.523, 0.162, 8.463]], "O": [[1.888, 9.875, 9.506], [0.368, 8.814, 5.175], [6.522, 6.392, 8.292], [4.373, 6.19, 6.008], [0.757, 1.739, 0.701], [1.673, 6.35, 5.565], [2.345, 0.147, 6.334], [6.981, 8.448, 6.709], [0.419, 1.413, 7.954], [9.472, 0.614, 3.033], [6.829, 0.855, 4.297], [3.169, 4.335, 4.113], [9.054, 6.408, 7.078], [4.981, 1.131, 6.747], [5.685, 3.283, 5.346], [9.183, 7.216, 9.616], [9.743, 9.48, 7.607], [9.442, 6.351, 4.541], [7.491, 0.974, 7.119], [2.567, 3.033, 6.636], [9.378, 7.718, 1.977], [0.717, 3.331, 3.238], [2.674, 4.204, 1.292], [0.111, 4.238, 5.664], [7.892, 3.644, 7.239], [3.641, 8.182, 7.545], [7.885, 2.598, 1.965], [1.322, 6.738, 10.409], [7.223, 10.258, 1.304], [4.949, 6.413, 3.138], [4.029, 7.781, 0.062], [6.78, 5.809, 5.189], [5.95, 2.326, 10.212], [3.561, 1.613, 1.519], [9.843, 9.702, 0.234], [3.111, 8.473, 4.292], [3.015, 2.216, 9.268], [3.427, 1.546, 3.979], [8.617, 1.664, 9.579], [5.435, 3.77, 2.882], [4.738, 10.192, 9.784], [4.685, 9.55, 2.257], [1.591, 9.753, 2.51], [7.558, 5.565, 2.364], [10.108, 4.713, 1.109], [5.276, 3.733, 8.06], [2.914, 5.315, 8.531], [0.115, 3.974, 8.487], [7.202, 8.516, 3.647], [1.078, 7.323, 7.77], [5.092, 5.196, 0.256], [7.837, 4.387, 9.978], [0.074, 1.561, 5.538], [1.271, 6.511, 3.0], [8.341, 3.352, 4.369], [6.672, 7.682, 1.007], [5.073, 9.362, 5.315], [7.534, 9.21, 9.273]], "Sn": [[5.114, 8.269, 3.687], [8.556, 4.897, 5.722]], "Zn": [[3.164, 5.923, 0.087], [0.422, 8.548, 9.245], [0.234, 5.874, 8.907]]}}, "structure_relaxed_by_dft": {"cubic_cell_side_angstrom": 10.394, "positions_angstrom": {"Ga": [[4.918, 4.918, 4.592], [0.164, 0.156, 1.586], [8.256, 7.0, 3.341], [1.413, 1.223, 9.401], [9.78, 2.255, 3.984], [6.281, 2.547, 6.955], [3.421, 3.631, 8.129], [3.464, 1.625, 5.786], [7.321, 1.532, 0.551], [8.003, 7.632, 8.163], [0.057, 7.197, 6.117], [1.404, 4.935, 4.295], [6.649, 2.69, 3.788], [4.359, 1.519, 10.251], [8.371, 8.429, 0.443], [5.489, 8.973, 0.561], [3.361, 9.107, 6.008], [5.985, 6.856, 6.554], [0.278, 6.492, 1.409], [3.422, 8.92, 9.219], [0.416, 10.346, 6.388], [1.041, 3.446, 1.387], [6.423, 10.239, 6.143], [3.21, 0.22, 2.692], [7.706, 10.228, 3.088], [3.649, 3.212, 2.611], [0.655, 2.903, 6.83], [2.751, 6.478, 7.079], [5.907, 5.971, 1.615], [8.838, 3.349, 8.795], [1.369, 8.183, 3.687], [8.318, 4.238, 1.363], [6.144, 4.837, 9.214], [8.521, 0.159, 8.47]], "O": [[1.89, 9.847, 9.498], [0.345, 8.802, 5.14], [6.504, 6.394, 8.267], [4.364, 6.184, 5.978], [0.731, 1.738, 0.697], [1.678, 6.347, 5.532], [2.331, 0.148, 6.345], [7.008, 8.438, 6.676], [0.362, 1.38, 7.935], [9.438, 0.593, 3.027], [6.803, 0.847, 4.305], [3.157, 4.309, 4.094], [9.05, 6.369, 7.084], [4.978, 1.114, 6.743], [5.655, 3.273, 5.329], [9.17, 7.177, 9.607], [9.697, 9.404, 7.588], [9.435, 6.336, 4.538], [7.503, 0.983, 7.109], [2.551, 3.032, 6.603], [9.365, 7.724, 1.997], [0.701, 3.33, 3.213], [2.675, 4.211, 1.265], [0.113, 4.231, 5.653], [7.868, 3.655, 7.233], [3.669, 8.148, 7.536], [7.869, 2.574, 1.989], [1.329, 6.769, 10.369], [7.169, 10.223, 1.303], [4.917, 6.383, 3.133], [4.041, 7.765, 0.086], [6.775, 5.813, 5.159], [5.919, 2.36, 10.203], [3.522, 1.605, 1.501], [9.787, 9.693, 0.198], [3.088, 8.474, 4.27], [2.984, 2.211, 9.227], [3.423, 1.531, 3.969], [8.591, 1.67, 9.579], [5.43, 3.768, 2.844], [4.749, 10.176, 9.732], [4.679, 9.53, 2.247], [1.576, 9.701, 2.474], [7.551, 5.536, 2.387], [10.082, 4.708, 1.068], [5.254, 3.728, 8.025], [2.883, 5.311, 8.516], [0.144, 3.949, 8.474], [7.17, 8.49, 3.656], [1.095, 7.325, 7.739], [5.063, 5.172, 0.253], [7.812, 4.389, 9.963], [0.086, 1.545, 5.502], [1.28, 6.467, 2.966], [8.314, 3.346, 4.376], [6.669, 7.635, 1.024], [5.067, 9.309, 5.318], [7.487, 9.175, 9.262]], "Sn": [[5.077, 8.24, 3.674], [8.534, 4.888, 5.714]], "Zn": [[3.159, 5.923, 0.103], [0.445, 8.511, 9.24], [0.261, 5.852, 8.864]]}}, "run_times": ["melt and quench on the learned potential PET-MAD-S 1.6 (with VASP's single points, to correct its pressure), 6 runs (97 to 102 atoms): 1,795 to 9,008 s each on 16 vCPUs (AMD EPYC, Intel Xeon).", "r²SCAN+rVV10 relaxation in VASP, 6 runs (97 to 102 atoms): 881 to 4,654 s each on 16 vCPUs (AMD EPYC, Intel Xeon).", "r²SCAN response to a field in VASP, 4 runs (97 to 98 atoms): 1,165 to 3,365 s each on 16 vCPUs (AMD EPYC, Intel Xeon).", "r²SCAN+rVV10 force constants in VASP, 4 runs (97 to 98 atoms): 1,291 to 2,692 s each on 16 vCPUs (AMD EPYC).", "r²SCAN+rVV10 elastic constants in VASP, 6 runs (97 to 102 atoms): 2,093 to 2,603 s each on 16 vCPUs (AMD EPYC, Intel Xeon).", "HSE06 levels in VASP, 4 runs (97 to 98 atoms): 289 to 401 s each on 16 vCPUs (AMD EPYC).", "r²SCAN optical spectrum in VASP, 4 runs (97 to 98 atoms): 1,434 to 2,786 s each on 16 vCPUs (AMD EPYC, Intel Xeon)."]}